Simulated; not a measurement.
{"formula": "MgSeO4", "space_group": "Cmcm", "property": "point defect", "of": {"defect": "interstitial Mg"}, "method": {"name": "HSE06 supercell at one k-point, with the atoms held where r²SCAN left them after a search in PBEsol, and corrected for its size", "program": "VASP 6.6.1, with our DFT code for the band gap and the permittivities, and pydefect 0.10.1 for the correction", "known_error": "This sort of defect wasn't checked systematically, but donors' levels deeper than 0.1 eV were 0.3 eV from measured ones on average, and anion vacancies' 0.5 eV."}, "notes": ["Charges from +2 to 0 were calculated, in a supercell of 96 atoms whose images lie 10.9 Å apart. There, at one mean-value k-point, away from Γ, VASP relaxed eight defect structures with PBEsol, and then, with r²SCAN, the best at each charge that the defect held. A relaxation stops, often at its first step in the second functional, once it is predicted to gain under 4 meV more in the first or 8 meV in the second, and that gain is counted. One that runs out of steps may have up to 50 meV left. The size correction (after Kumagai and Oba) uses a static permittivity of 5.5 to 9.4 by axis.", "Only its likeliest places were calculated, so a lower one may have been missed. Only the nearest neighbours are listed, so longer bonds may be left out.", "The remaining notes are on the crystal's structure and ground state.", "The gap in r²SCAN is typically 20 to 30% too narrow, by our tests."], "caution": "Some of these results are doubtful; see the notes after them.", "structure": {"cell": {"a": 5.441, "b": 8.197, "c": 6.504}, "sites": [["Mg", "4a", 0, 0, 0], ["Se", "4c", 0, 0.3517, 0.25], ["O", "8f", 0, 0.2444, 0.0406], ["O", "8g", 0.2472, 0.4717, 0.25]], "relaxed_in": "r²SCAN", "starting_structure": "a calculated one from the Materials Project"}, "values": {"host_band_gap_eV": 5.34, "stable_charges": [2, 1, 0], "further_charges_may_be_stable": true, "transition_levels": [{"charges": "+2/+1", "above_valence_band_eV": 3.39, "below_conduction_band_eV": 1.95}, {"charges": "+1/0", "above_valence_band_eV": 3.43, "below_conduction_band_eV": 1.91}]}, "ground_state": {"method": "r²SCAN", "program": "our DFT code", "energy_above_hull_meV_per_atom": 0, "magnetic_order": "none"}, "notes_on_the_results": {"notes": ["VASP then ran HSE06 on three of the defect's structures and on the perfect cell, with the atoms held. Those are the states that were stable in r²SCAN or might become so, and the hybrid hasn't tested any other charge. The valence-band top is the perfect cell's highest level, moved by r²SCAN's step from its k-point to the true top, and the gap of 5.3 eV is HSE06's by our DFT code.", "As the Fermi level rises through the gap, the defect's charge goes from +2 to +1, then 0. (+2/+1) lies 3.39 eV above the valence-band top and 1.95 eV below the conduction-band bottom. (+1/0) lies 3.43 eV above the valence-band top and 1.91 eV below the conduction-band bottom. No negative state was found to be stable in the gap.", "Counting from the valence-band top, the study from r²SCAN's energies, in the same gap, has (+2/+1) at 3.19 eV; (+1/0) at 3.41 eV.", "At a charge of +2, it has 6 O at 1.98 to 2.34 Å. At a charge of +1, with one unpaired electron and 87% of the atoms' spin on two O and one Se, it has 6 O at 2.03 to 2.43 Å. At a charge of 0, it has 6 O at 1.92 to 2.19 Å, and one O atom has moved 0.8 Å off its site.", "No run was made at a negative charge, since the search stops where PBEsol shows no level of the defect's own for more electrons, so such a state isn't ruled out.", "The charge +1 is stable by only 0.02 eV, which is within this method's error, so it may not be stable at all. HSE06 often makes so wide a gap too narrow, by a few tenths of an eV or, in the widest, by over 2 eV, so levels may lie further from one edge or both than is given, and one just inside the true gap may be missed."]}, "run_times": {"this_property": ["Our DFT code, r²SCAN single point (12 atoms, 60 k-points): 7 s on 4 vCPUs (AMD EPYC).", "Our DFT code, HSE06 single point with band energies (12 atoms, 45 k-points, bands at 2 k-points): 25 s on 16 vCPUs (AMD EPYC).", "Our DFT code, r²SCAN single point with band energies (12 atoms, 180 k-points, bands at 4 k-points): 11 s on 4 vCPUs (AMD EPYC).", "Our DFT code, r²SCAN DFPT Γ-point phonons, permittivity and Born charges with their ground state (12 atoms, 60 k-points, further k-points of its own for the field's response): 22 s on 16 vCPUs (AMD EPYC).", "pydefect, finite-size charge corrections, 10 runs: 2 to 3 s each on 4 vCPUs (AMD EPYC), summing to 24 s.", "Its runs, timed or not, include those on the perfect crystal, and the semilocal search for the defect's structures."]}}